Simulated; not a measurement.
{"formula": "MgInGaO4", "space_group": "R3m", "property": "Pockels effect", "method": {"name": "r²SCAN perturbation theory for χ⁽²⁾, the Raman tensors, the Born charges and the vibrations at Γ, in a clamped cell at 0 K and at low optical frequency", "program": "The DFT code, with our own scripts for combining those by Veithen, Gonze and Ghosez's formula", "known_error": "In our tests on ten bulk crystals with gaps over 1.5 eV in r²SCAN, a main entry was typically 16% from the measured one and 0.6 to 1.3 times it, but three or four times off against films of AlN and GaN, and other entries were rougher."}, "notes": ["r is in Voigt's notation, with x along a and z along c. Symmetry gives the entries that aren't listed, and all change sign in the inverted crystal.", "Each largest value is over all polarisations of the light and directions of the field. The field's sense, which isn't given, is the one that makes r positive, and its parts' signs follow that.", "A field E changes the refractive index n by −n³rE/2.", "The remaining notes are on the crystal's structure and ground state.", "The gap in r²SCAN is typically 20 to 30% too narrow, by our tests."], "values": {"largest_r_pm_per_V": 2.33, "largest_n3r_pm_per_V": 15.5, "largest_n3r_over_the_permittivity_along_the_field_pm_per_V": 1.45, "of_the_largest_r": {"light_polarised": "along c", "field": "along c", "electrons_part_pm_per_V": 0.34, "ions_part_pm_per_V": 1.99, "clamped_permittivity_along_the_field": 10.7, "vibrations_that_give_most": [{"frequency_cm-1": 190, "part_pm_per_V": 1.17, "kinetic_energy": "46% on In, 30% on O and 24% on Ga"}, {"frequency_cm-1": 370, "part_pm_per_V": 0.83, "kinetic_energy": "59% on O and 41% on Ga"}, {"frequency_cm-1": 325, "part_pm_per_V": -0.25, "kinetic_energy": "70% on Mg and 20% on O"}]}, "r_pm_per_V": {"r33": -2.33, "r51": 0.64, "r22": 0.25, "r13": -0.18}, "electrons_parts_pm_per_V": {"r33": -0.34, "r51": 0.36, "r22": 0.08, "r13": 0.34}, "ions_parts_pm_per_V": {"r33": -1.99, "r51": 0.29, "r22": 0.17, "r13": -0.51}, "refractive_indices_for_light_polarised": {"across c": 1.936, "along c": 1.88}}, "structure": {"cell": {"a": 3.337, "c": 25.276}, "sites": [["Mg", "3a", 0, 0, 0], ["In", "3a", 0, 0, 0.2136], ["Ga", "3a", 0, 0, 0.4279], ["O", "3a", 0, 0, 0.0917], ["O", "3a", 0, 0, 0.3507], ["O", "3a", 0, 0, 0.504], ["O", "3a", 0, 0, 0.9212]], "relaxed_in": "r²SCAN", "starting_structure": "a calculated one, made by putting other elements into a structure from the Materials Project or the Crystallography Open Database and relaxing it with the learned potential PET-OMat"}, "ground_state": {"method": "r²SCAN", "program": "dft", "energy_above_hull_meV_per_atom": 30, "magnetic_order": "none"}, "notes_on_the_results": {"notes": ["The electrons' response keeps r²SCAN's own gap, which is about 2.8 eV on its k-mesh, though a mesh can miss the band edges. The cell is clamped, as above its acoustic resonances, so the part that a piezoelectric strain adds is left out.", "The product n³r is largest for about the same light and field as r.", "The ratio of n³r to the clamped permittivity along the field is largest for about the same light and field as r."]}, "run_times": {"this_property": ["r²SCAN DFPT Raman tensors and χ⁽²⁾ with their ground state (7 atoms, 121 k-points, 392-point k-mesh for the density and further k-points of its own for the field's response): 97 s on 16 vCPUs (Intel Xeon).", "r²SCAN DFPT Γ-point phonons, permittivity and Born charges with their ground state (7 atoms, 256 k-points, further k-points of its own for the field's response): 24 s on 16 vCPUs (Intel Xeon).", "Together these used 32 vCPU-minutes."]}}